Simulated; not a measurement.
{"formula": "GaSe", "space_group": "P6_3/mmc", "property": "point defect", "of": {"defect": "F on Se's site"}, "method": {"name": "DD-RSH-CAM supercell at one k-point, with the atoms held where r²SCAN+rVV10 left them after a search in PBEsol, and corrected for its size", "program": "VASP 6.6.1, with our DFT code for the band gap and the permittivities, and pydefect 0.10.1 for the correction", "known_error": "Seventeen donors' levels were 0.19 eV from measured ones on average, but the six deeper than 0.1 eV were 0.4 off and the worst 1.7."}, "notes": ["Charges from +1 to −1 were calculated, in a supercell of 56 atoms whose images lie 9.9 Å apart. There, at one mean-value k-point, away from Γ, VASP relaxed eight defect structures with PBEsol, and then, with r²SCAN+rVV10, the best at each charge that the defect held. A relaxation stops, often at its first step in the second functional, once it is predicted to gain under 4 meV more in the first or 8 meV in the second, and that gain is counted. One that runs out of steps may have up to 50 meV left. The size correction (after Kumagai and Oba) uses a static permittivity of 6.0 to 10.3 by axis.", "Only the nearest neighbours are listed, so longer bonds may be left out.", "The remaining notes are on the crystal's structure and ground state.", "The gap in r²SCAN+rVV10 is typically 20 to 30% too narrow, by our tests."], "caution": "Some of these results are doubtful; see the notes after them.", "structure": {"cell": {"a": 3.754, "c": 16.115}, "sites": [["Ga", "4f", "1/3", "2/3", 0.1745], ["Se", "4f", "1/3", "2/3", 0.6027]], "relaxed_in": "r²SCAN+rVV10", "starting_structure": "a measured one from the Crystallography Open Database"}, "values": {"host_band_gap_eV": 2.2, "stable_charges": [1, 0, -1], "transition_levels": [{"charges": "+1/0", "above_valence_band_eV": 1.0, "below_conduction_band_eV": 1.2}, {"charges": "0/-1", "above_valence_band_eV": 1.17, "below_conduction_band_eV": 1.03}]}, "ground_state": {"method": "r²SCAN+rVV10", "program": "our DFT code", "energy_above_hull_meV_per_atom": 0, "magnetic_order": "none"}, "notes_on_the_results": {"notes": ["VASP then ran DD-RSH-CAM on three of the defect's structures and on the perfect cell, with the atoms held. Those are the states that were stable in r²SCAN or might become so, and the hybrid hasn't tested any other charge. The valence-band top is the perfect cell's highest level, moved by r²SCAN's step from its k-point to the true top, and the gap of 2.2 eV is DD-RSH-CAM's by our DFT code. DD-RSH-CAM's share of exact exchange falls from 100% at short range to 15% at long range, which is the inverse of the crystal's electronic permittivity, and is half way between at 0.4 Å.", "As the Fermi level rises through the gap, the defect's charge goes from +1 to 0, then −1. (+1/0) lies 1.00 eV above the valence-band top and 1.20 eV below the conduction-band bottom. (0/−1) lies 1.17 eV above the valence-band top and 1.03 eV below the conduction-band bottom.", "Counting from the valence-band top, the study from r²SCAN+rVV10's energies, in HSE06's gap of 1.9 eV, has (+1/0) at 0.75 eV; (0/−1) at 0.83 eV. That puts (+1/0) 1.13 eV and (0/−1) 1.05 eV below HSE06's conduction-band bottom.", "At a charge of +1, it has 3 Ga at 2.18 to 2.22 Å, where Se had 3 Ga at 2.46 Å, and lies 0.7 Å off the site. At a charge of 0, with one unpaired electron and 41% of the atoms' spin on one Ga, it has 2 Ga at 1.99 to 2.03 Å, where Se had 3 Ga at 2.46 Å (of which 1 Ga is now 2.75 Å away), and lies 0.8 Å off the site. At a charge of −1, it has 2 Ga at 1.89 to 2.19 Å, where Se had 3 Ga at 2.46 Å (of which 1 Ga is now 2.84 Å away), and lies 0.8 Å off the site.", "The charge 0 is stable by only 0.08 eV, which is within this method's error, so it may not be stable at all."]}, "run_times": {"this_property": ["Our DFT code, r²SCAN DFPT permittivity and Born charges with their ground state (8 atoms, 128 k-points, 432-point k-mesh for the density and further k-points of its own for the field's response): 32 s on 16 vCPUs (AMD EPYC).", "Our DFT code, RPA@r²SCAN dielectric matrix at one q-point with its ground state (8 atoms, 4 k-points, 820 empty bands, 150 eV screening cutoff): 10 s on 16 vCPUs (AMD EPYC).", "Our DFT code, DD-RSH-CAM single point (8 atoms, 98 k-points): 36 s on 16 vCPUs (AMD EPYC).", "Our DFT code, DD-RSH-CAM's screened stand-in single point with band energies (8 atoms, 98 k-points, bands at 3 k-points): 62 s on 16 vCPUs (AMD EPYC).", "Our DFT code, r²SCAN single point, 2 runs (8 atoms): 7 s (72 k-points) and 7 s (300 k-points) on 4 vCPUs (AMD EPYC).", "Our DFT code, r²SCAN single point with band energies, 3 runs (8 atoms): from 6 s (72 k-points, bands at 8 k-points) to 11 s (72 k-points, bands at 56 k-points) on 4 vCPUs (AMD EPYC), summing to 23 s.", "Our DFT code, HSE06 single point with band energies (8 atoms, 98 k-points, bands at 3 k-points): 51 s on 16 vCPUs (AMD EPYC).", "Our DFT code, r²SCAN DFPT Γ-point phonons, permittivity and Born charges with their ground state (8 atoms, 128 k-points, 432-point k-mesh for the density and further k-points of its own for the field's response): 32 s on 16 vCPUs (AMD EPYC).", "pydefect, finite-size charge corrections, 9 runs: 2 to 4 s each on 4 vCPUs (AMD EPYC), summing to 23 s.", "Its runs, timed or not, include those on the perfect crystal, and the semilocal search for the defect's structures."]}}